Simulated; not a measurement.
{"step": "cyclo[CH2CH2CHCHCH]* → CpH* + H*", "abbreviations": {"CpH": "cyclopentadiene, C5H6"}, "face": "Mo(110)", "about": "Part of a network of reactions for the thermal atomic layer deposition of Mo on itself. The slab was cut from the crystal at rev-vdW-DF2's lattice (a = 3.149 Å), and is 6.7 Å thick, with its lowest 50% of atoms held. In rev-vdW-DF2's tests of this slab with Cl, CO and an adatom, a finer k-mesh than the energies' moved an energy of adsorption by up to 0.03 eV (1.5%), a wider cell (where the site was the same) by 0.02 eV (0.8%), and more held layers by 0.02 eV (0.9%), where the percentages are of those energies' mean size. ", "method": "Plane-wave PAW DFT in our DFT code. rev-vdW-DF2 made the structures and vibrations, from starts that learned potentials proposed, and r²SCAN+rVV10, optB88-vdW and RPBE are single points on those structures. optB88-vdW is close kin to rev-vdW-DF2, so their agreement shows little, and RPBE has no dispersion, so it binds large fragments too weakly. A star marks what is adsorbed. Each fragment is alone in its cell on a clean face, where a film that grows is crowded and rough. Energies are electronic, with no zero-point energy unless they say so. The slab is Mo64, with its lowest 32 atoms held, in a cell of 1.12 nm² by 25 Å, with a dipole correction. Its k-mesh is 2×2 shifted for structures and 3×3 for energies, which are extrapolated from a Gaussian smearing of 0.2 eV. Each energy had a search for lower electronic states. rev-vdW-DF2's also tested for a magnet, and the other methods have spin only where it found one. Wavenumbers are with the slab held still, so by the reduced mass the stretch of a bond to one of its atoms is too low, by up to about half where that atom is much the lighter. Reactants and products are each at their lowest found, and apart, from runs that aren't among those timed here. Atoms count as bonded within 1.22 times the sum of their covalent radii plus 0.1 Å, and hollows of different stacking aren't told apart.", "search": "The learned potential PET-MAD began 18 scans and 40 guesses with the bonds half made, and refined the lowest, which it also tried at 24 other places. Another learned potential climbed from 32 copies of the lowest tops. DFT tried 3 of the lowest paths, and a lower one may exist. Moves between sites and conformers are taken to be faster than the step. One calculator jumped between all these structures, which is the likely cause of any warning on its trajectory's energy.", "known_errors": ["Against 15 barriers of small molecules on Ru, Rh, Ir and NiAl, derived from measurements (three are those of functionals that match molecular beams, one of them RPBE), the mean absolute error was 0.41 eV (46% of the mean size) in rev-vdW-DF2, 0.50 (55%) in r²SCAN+rVV10, 0.35 (39%) in optB88-vdW and 0.16 (18%) in RPBE. On average rev-vdW-DF2 put the 7 from the gas 0.56 eV (77%) too low, the 5 splittings on the surface 0.29 eV (31%) too low and the 3 recombinations 0.28 eV (22%) too high. In rev-vdW-DF2, 29 differences between them of over 0.2 eV (0.87 on average) were 58% off, and 86% had the right sign. So rev-vdW-DF2 missed our pass mark (0.2 eV and 25%, with differences under 50% off and 85% right in sign). RPBE met it. Trends between faces are barely tested. No measured case had a halogen, a precursor or a large ligand, or was on Mo or a silicide.", "A random 162 steps were searched again on PET-MAD alone, about three times as hard and from another seed. In rev-vdW-DF2 its top was over 0.1 eV lower (about 14% of a typical barrier) in 24, and that much higher in 11. Only 10 of the lower ones were converged saddles that lead to the products, and those were at most 0.5 eV lower.", "As a test of the program alone, VASP made r²SCAN+rVV10 single points on the same structures for 1099 steps of smaller fragments without spin. Its barriers differed from our DFT code's by a mean 0.004 eV (0.6% of their mean size), and by at most 0.03."], "outcome": "The top is a saddle that was converged on DFT's forces, with a negative curvature along its mode. DFT relaxations from its two sides gave the structures before and after it. Those could stop at 0.05 eV/Å, so either may be a shelf and no true minimum.", "top_above_the_reactants_eV": {"rev-vdW-DF2": 0.14, "r²SCAN+rVV10": 0.14, "optB88-vdW": 0.2, "RPBE": 0.26, "range": "0.12 eV, 65% of their mean size (0.06 eV without RPBE)"}, "reaction_energy_eV": {"rev-vdW-DF2": -0.62, "r²SCAN+rVV10": -0.7, "optB88-vdW": -0.57, "RPBE": -0.46, "range": "0.24 eV, 41% of their mean size (0.13 eV without RPBE)", "signs": "agree"}, "rates": {"about": "By transition-state theory, at kT/h over the highest in free energy of the top and the two sides, with no tunnelling, diffusion or count of equivalent paths. Where two fragments meet, a constant is per site, and is to be multiplied by both coverages. The adsorbate's atoms vibrate harmonically on a rigid slab, with imaginary modes and those under 50 cm⁻¹ raised to that, which understates the entropy of what is loosely bound.", "°C": [200, 300, 400], "forward": {"rev-vdW-DF2_zero_point_change_to_the_top_eV": -0.12, "rev-vdW-DF2_prefactor_over_the_top_at_300_°C_per_s": "2.6e+12", "log10_rate_constant_per_s": {"rev-vdW-DF2": [12.1, 12.2, 12.3], "r²SCAN+rVV10": [12.1, 12.2, 12.3], "optB88-vdW": [11.5, 11.7, 11.8], "RPBE": [10.8, 11.1, 11.4], "range": [1.3, 1.1, 0.9], "range_without_RPBE": [0.6, 0.5, 0.5]}}, "backward": {"rev-vdW-DF2_zero_point_change_to_the_top_eV": 0.01, "rev-vdW-DF2_prefactor_over_the_top_at_300_°C_per_s": "1.1e+13", "log10_rate_constant_per_s": {"rev-vdW-DF2": [4.8, 6.3, 7.3], "r²SCAN+rVV10": [4.0, 5.6, 6.8], "optB88-vdW": [4.7, 6.2, 7.3], "RPBE": [5.2, 6.6, 7.6], "range": [1.2, 1.0, 0.8], "range_without_RPBE": [0.8, 0.7, 0.5]}}}, "in_rev-vdW-DF2": {"apart": {"cyclo[CH2CH2CHCHCH]*": "C to 2 Mo (×3)", "CpH*": "C to 1 Mo (×2); C to 2 Mo (×2)", "H*": "H to 3 Mo"}, "along_the_path": {"before": {"eV_against_the_top_on_the_structures_mesh": -0.11, "parting_C8–H10_Å": 1.19, "bonded": "C to 2 Mo (×2); C to 1 Mo (×2); H to 1 Mo"}, "top": {"eV_against_the_top_on_the_structures_mesh": 0.0, "parting_C8–H10_Å": 1.5, "bonded": "C to 2 Mo (×2); C to 1 Mo (×2); H to 2 Mo"}, "after": {"eV_against_the_top_on_the_structures_mesh": -0.65, "parting_C8–H10_Å": 2.57, "bonded": "C to 2 Mo (×2); C to 1 Mo (×3); H to 1 Mo; H to 3 Mo"}}, "at_the_top": {"bonds_to_the_slab_Å": {"C1–Mo(s)": [2.35, 2.44], "C3–Mo(s)": [2.23], "C8–Mo(s)": [2.34], "H10–Mo(s)": [1.81, 2.15], "C11–Mo(s)": [2.41, 2.42]}, "own_bonds_Å": {"C1–C3": 1.5, "C3–C5": 1.53, "C5–C8": 1.52, "C1–C11": 1.49, "C8–C11": 1.48}, "bader_charge_e": -1.02, "bader_charges_e": {"C1": -0.29, "C3": -0.27, "C5": 0.0, "C8": -0.13, "C11": -0.28}, "work_function_eV": {"clean": 4.84, "with_it": 4.07}, "d_band_centre_of_the_bonded_atoms_when_clean_eV": -0.21, "largest_move_of_a_slab_atom_Å": 0.13, "wavenumbers_cm-1": "807i 102 127 170 231 307 349 444 537 559 680 692 779 835 877 885 900 910 960 1013 1038 1068 1112 1177 1193 1231 1272 1284 1467 1672 2570 2889 3012 3020 3026 3037", "structure_Å": "C1 0.00 0.00 2.04; H2 0.21 -0.91 2.61; C3 -1.37 0.60 2.11; H4 -2.12 -0.01 2.63; C5 -1.21 2.02 2.66; H6 -1.45 2.05 3.74; H7 -1.92 2.80 2.24; C8 0.24 2.38 2.40; H9 0.73 3.05 3.12; H10 0.19 3.54 1.45; C11 0.98 1.13 2.10; H12 1.95 0.98 2.59; Mo(s) 1.51 -0.16 0.12; Mo(s) -1.18 -0.14 0.01; Mo(s) 0.71 2.45 0.10; Mo(s) -0.30 5.03 -0.02"}}, "run_times": ["a search for a fragment's poses with the learned potential PET-MAD (76 atoms): 259 s on 16 vCPUs (AMD EPYC).", "a search for a step's saddles with the learned potential PET-MAD (76 atoms): 342 s on 16 vCPUs (AMD EPYC).", "rev-vdW-DF2 search for a saddle and its ends in our DFT code, with the learned potential PET-MAD choosing the steps (76 atoms): 803 s on 16 vCPUs (AMD EPYC).", "rev-vdW-DF2 relaxation of a slab in our DFT code (64 atoms): 29 s on 16 vCPUs (AMD EPYC).", "rev-vdW-DF2 single point on a slab in our DFT code, with a search for lower electronic states, 3 runs (64 to 76 atoms): 20 to 308 s each on 16 vCPUs (AMD EPYC).", "r²SCAN+rVV10 single point on a slab in our DFT code, with a search for lower electronic states, 2 runs (64 to 76 atoms): 166 to 177 s each on 16 vCPUs (AMD EPYC).", "optB88-vdW single point on a slab in our DFT code, with a search for lower electronic states, 2 runs (64 to 76 atoms): 41 to 42 s each on 16 vCPUs (AMD EPYC).", "RPBE single point on a slab in our DFT code, with a search for lower electronic states, 2 runs (64 to 76 atoms): 45 to 63 s each on 16 vCPUs (AMD EPYC).", "searches for saddles and their ends with a learned potential, and not DFT (76 atoms): 19 s on one shared H100.", "rev-vdW-DF2 force constants of an adsorbate by finite differences in our DFT code, 2 runs (76 atoms): 713 to 738 s each on 16 vCPUs (AMD EPYC)."]}